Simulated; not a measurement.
{"formula": "Al8SiO14", "space_group": "Pmc2_1", "property": "band gap under pressure", "method": {"name": "r²SCAN, from cells of slightly less and more volume with the shape and atoms relaxed, at 0 K", "program": "dft", "known_error": "In our tests of r²SCAN on nine mostly stiff crystals without moments, the gap's dE/d ln V was on average 1.0 eV from the measured one and its dE/dP 7 meV per GPa, though a soft crystal's error per GPa can be many times that."}, "notes": ["The remaining notes are on the crystal's structure and ground state.", "The gap in r²SCAN is typically 20 to 30% too narrow, by our tests."], "caution": "Some of these results are doubtful; see the notes after them.", "structure": {"cell": {"a": 2.938, "b": 7.688, "c": 22.99}, "sites": [["Al", "2a", 0, -0.003, 0], ["Al", "2a", 0, 0.0632, 0.1306], ["Al", "2a", 0, 0.1047, 0.7964], ["Al", "2a", 0, 0.4414, 0.6987], ["Al", "2a", 0, 0.4845, 0.825], ["Al", "2b", 0.5, 0.2684, 0.5858], ["Al", "2b", 0.5, 0.2302, 0.2442], ["Al", "2b", 0.5, 0.2459, 0.9108], ["Si", "2a", 0, 0.3737, 0.0292], ["O", "2a", 0, 0.1611, 0.8708], ["O", "2a", 0, 0.1587, 0.1964], ["O", "2a", 0, 0.2028, 0.5352], ["O", "2a", 0, 0.1802, 0.0597], ["O", "2a", 0, 0.3202, 0.7657], ["O", "2a", 0, 0.3447, 0.6295], ["O", "2a", 0, 0.3165, 0.2896], ["O", "2a", 0, 0.3426, 0.9605], ["O", "2b", 0.5, 0.0059, 0.2797], ["O", "2b", 0.5, 0.0523, 0.6199], ["O", "2b", 0.5, 0.0488, 0.964], ["O", "2b", 0.5, 0.4492, 0.8653], ["O", "2b", 0.5, 0.4409, 0.2008], ["O", "2b", 0.5, 0.4699, 0.0471]], "relaxed_in": "r²SCAN", "starting_structure": "a calculated one from the Materials Project"}, "values": {"gap_slope_with_pressure_meV_per_GPa": null, "gap_slope_with_log_volume_eV": null, "least_direct_gap_slope_with_log_volume_eV": null, "hydrostatic_bulk_modulus_GPa": 115}, "ground_state": {"method": "r²SCAN", "program": "dft", "energy_above_hull_meV_per_atom": 104, "band_gap_eV": 4.04, "magnetic_order": "none"}, "notes_on_the_results": {"notes": ["With 2% less and more volume (steps of 0.02 in ln V), and the shape and atoms relaxed, the pressure changes by +2.57 and −2.02 GPa, which is a bulk modulus of 115 GPa. Each 1% of volume changes a by 0.10%, b by 0.54% and c by 0.36%.", "The r²SCAN gap changes by +43 meV when squeezed and by −21 meV when stretched. Those make no single slope. The squeezed side alone gives a dE/d ln V of −2.13 eV and the stretched side −1.06, and neither counts as a result.", "The least direct gap changes by +43 meV when squeezed and by −20 meV when stretched. Those make no single slope. The squeezed side alone gives a dE/d ln V of −2.13 eV and the stretched side −0.98, and neither counts as a result."]}, "run_times": {"this_property": ["r²SCAN relaxation in a fixed cell, 8 runs (46 atoms, 80 k-points): from 41 s (3 steps) to 3.0 min (5 steps) on 16 vCPUs (AMD EPYC), summing to 9.8 min.", "r²SCAN single point with band energies, 3 runs (46 atoms, 24 k-points): from 21 s (bands at 38 k-points) to 24 s (bands at 39 k-points) on 16 vCPUs (AMD EPYC), summing to 66 s.", "Together these used 2.9 vCPU-hours."]}}